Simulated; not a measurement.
{"formula": "Cu2Si", "space_group": "Cm", "property": "orbital make-up of the electronic states", "method": {"name": "r²SCAN, with Löwdin's projections of the states", "program": "our DFT code", "known_error": "In our tests on 61 crystals, our DFT code and VASP agreed within 0.05 eV on a centre and 1 point on a share nine times in ten, but another choice of orbitals often changes a share by 10 to 60% of itself, and typically moves a centre by 0.1 eV, or by 0.3 for an early metal's d and 0.7 for a metal's p."}, "notes": ["Our DFT code projects the states on free atoms' orbitals, made orthogonal by Löwdin's method, and our own script averages over energy, so counts and shares are approximate.", "A shell's centre is the mean energy of the middle 80% of its filled states, over all its element's atoms, and its marks are the means around their 10% and 90% points. Its count includes its share of the bonds, so a formally empty shell has one too.", "Energies are from the Fermi level, and states are counted down to −12 eV, or −17 for Si 3p. A shell may have gaps between its marks, so its centre is a mean and needn't be a level. Weight in a distant band can pull a mark far out, and the centre too.", "Densities of states are of both spins, and are converged to about 5%, except beside narrow peaks and in dips. Those at the Fermi level are averaged over about 0.1 eV, so beside a steep edge they take in its tail.", "The rest of the states lies in shells that aren't named, such as most elements' outer s, or in no orbital, as between the atoms. Most metals' empty p shells aren't projected on, so their neighbours' counts and shares take in part of that weight."], "caution": "The crystal's structure or ground state is in some doubt; see the notes after the results.", "values": {"filled_shells": {"Cu 3d": {"electrons_per_atom": 9.7, "centre_eV": -3.97, "lower_mark_eV": -5.4, "upper_mark_eV": -2.6}, "Si 3p": {"electrons_per_atom": 3.2, "centre_eV": -4.95, "lower_mark_eV": -9.2, "upper_mark_eV": -1.0}}, "states_at_the_fermi_level_per_eV_per_atom": 0.25, "mean_states_per_eV_per_atom_in_ranges_from_the_fermi_level": {"−1.5 to 0 eV": 0.29, "−0.3 to 0 eV": 0.25, "0 to 0.3 eV": 0.25, "0 to 1.5 eV": 0.27}, "shares_at_the_fermi_level_percent": {"Si 3p": 41, "Cu 3d": 23, "the rest": 36}, "states_at_the_fermi_level_per_eV_per_atom_of_its_element": {"Cu 3d": 0.086, "Si 3p": 0.31}}, "structure": {"cell": {"a": 9.198, "b": 2.671, "c": 6.014, "beta": 99.91}, "sites": [["Cu", "2a", 0, 0, 0], ["Cu", "2a", 0.0705, 0, 0.5927], ["Cu", "2a", 0.347, 0, 0.6632], ["Cu", "2a", 0.6934, 0, 0.2985], ["Si", "2a", 0.4183, 0, 0.2974], ["Si", "2a", 0.7135, 0, 0.8972]], "relaxed_in": "r²SCAN", "starting_structure": "a calculated one from the Alexandria database"}, "ground_state": {"method": "r²SCAN", "program": "our DFT code", "energy_above_hull_meV_per_atom": 124, "magnetic_order": "none"}, "notes_on_the_results": {"notes": ["Within 1.5 eV of the Fermi level the density of states, per eV and atom and averaged over about 0.1 eV, is highest (0.38) at the lower end of that range. Within 1.5 eV of the Fermi level it is lowest (0.24) at +0.05 eV.", "The remaining notes are on the crystal's structure and ground state.", "Another structure of this formula, one from Alexandria in space group P-62m, lies 28 meV per atom below the crystal."]}, "run_times": {"this_property": ["Our DFT code, r²SCAN single point with density of states (6 atoms, 1,176 k-points, 6,875-point k-mesh for the density of states): 67 s on 16 vCPUs (Intel Xeon)."]}}